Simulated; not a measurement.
{"film": "Rh", "face": "Rh(111)", "precursor": "Rh(C2H4)2Cp", "co_reactants": ["CH3OH"], "abbreviations": {"CpH": "cyclopentadiene, C5H6", "Cp": "cyclopentadienyl, C5H5"}, "about": "A calculated cycle of thermal atomic layer deposition (ALD), in growth on one face of the film itself, so it says nothing of nucleation on another material. Its values are calculated, and use a measurement only where they say so. The precursor and the process may never have been tried, and volatility wasn't calculated. * marks an adsorbed species, (g) a gas and (s) a solid. Formulas show which atoms are joined, and no multiple bonds.", "caveat": "In rev-vdW-DF2's tests of this slab with Cl, CO and an adatom, a finer k-mesh than the energies' moved an energy of adsorption by up to 0.01 eV (0.6%), a wider cell (where the site was the same) by 0.04 eV (2.1%), and more held layers by 0.06 eV (3.0%), where the percentages are of those energies' mean size. The clean slab has no moment in rev-vdW-DF2, but r²SCAN+rVV10 has a magnetic state that is 3 meV an atom lower, which isn't used.", "series": ["Thermal ALD on Rh(111) with CH3OH, in which the metal's precursor changes", "Thermal ALD on Rh(111) from Rh(C2H4)2Cp, in which the co-reactant changes", "Thermal ALD from Rh(C2H4)2Cp and CH3OH, in which the film or its face changes"], "conditions": "Rh(C2H4)2Cp at 10 Pa for 2 s, then CH3OH at 100 Pa for 10 s, each followed by 5 s in vacuum.", "method": {"slab": "The slab was cut from the crystal at rev-vdW-DF2's lattice (a = 3.811 Å), and is 6.6 Å thick, with its lowest 50% of atoms held.", "dft": "Plane-wave PAW DFT in our DFT code. Each adsorbed fragment and each step was calculated alone on a slab about 11 to 14 Å wide. Learned potentials proposed poses and paths, and rev-vdW-DF2 gave the structures and the adsorbates' harmonic vibrations. r²SCAN+rVV10, optB88-vdW and RPBE are single points on those. optB88-vdW is close kin to rev-vdW-DF2, so their agreement shows little. RPBE has no dispersion, and can leave a molecule unbound on those structures, which acts as a false barrier to its landing, so its kinetics means little for bulky precursors.", "network": "The steps were listed by rule: the loss of each ligand, the scissions of small fragments, chosen transfers of H and of ligands, and the ways to volatile products. A step outside that list may be faster. A metal complex or silane that any of our cycles doses is taken only in the pose in which it lands, even where a step makes it on the face. Some have a form that is lower by 0.2 to about 2 eV, so such a step can be far too slow. A larger ligand breaks down only by the one or two routes that a rough search with the learned potential PET-MAD found easiest, and takes H in one order. That choice matters: for one Ru precursor, adding other cycles' carbon fragments cut the growth 7 to 600 times, and the precursor's own deposition thousands of times.", "rates": "Harmonic transition-state theory, on the adsorbates' own modes less a saddle's lowest, with those under 50 cm⁻¹ raised to that, and ideal gases with their full entropy. There's no tunnelling, and equivalent paths count once. Diffusion and a molecule's landing in its adsorbed state are assumed to have no barrier. An atom joins or leaves a solid, with no barrier, as a bare adatom. On a flat face a lone one usually lies well above the solid, so the last ligand may leave more easily at a real step or island. A metal atom can also do so with one of the face's O, as at a kink, and in a further run with one halogen. Either can give etching, which may or may not be real. Where DFT's layers of a compound film's own elements, or of Al or Zn, gather into islands, atoms also pass straight between those and the solids, which can speed etching as well as growth, though a step's values are a lone adatom's. Other atoms first have to leave theirs.", "simulation": "Our own mean-field rate equations, with 15 sites a nm² and nothing fitted to measurements, ran from the clean face for up to 100 cycles. Residues can go on building up for thousands, so even a growth that isn't marked as still changing may later fall, or stop. By-products never return, one with a metal, Si or B but no C or H leaves no faster than its vapour pressure in that functional allows (where it isn't also a reactant, and the calculated solids and 100 Pa of O2 can make it up; RPBE's is often many powers of ten above the others', and can give false etching), and the face keeps its structure. In a cycle, residues stay on top and block the face, and a solid that their chemical potentials favour is only noted. The precursor was also run by itself, on the steps that all its cycles on this face share, and once more with its metal's carbides, nitrides, oxides and phosphides free to grow and one atomic layer of the film within reach. Any carbon of its own can also become graphite, with no barrier, in a third such run, and in no other. In those three its own O, and its N except on a nitride, are crowded as its other fragments are. No other solid has a surface of its own, so the model can miss the growth of an oxide that ends a real window. The cycles ended sooner only where they repeated exactly, or were very slow to integrate. Any others are marked as still changing if their deposit varied by over 5% plus 0.005 atoms a nm² in the last 30, unless they swing. A swing's mean can depend on the time steps. Bare foreign adatoms that are under 1e-20 a site name no solid, unless the face also holds islands of them, or bare carbon chains.", "crowding": "A fragment's binding weakens as in DFT's layers of it, or of one with the same two or more atoms other than H, and steeply beyond the densest, which a small cell can make too sharp for a large ligand. Any other, and NH3, is raised by the layer's spreading pressure times its van der Waals footprint, and if it's volatile by at most its binding. Any attraction in DFT's layers is left out, unless single atoms gather into islands. A gas with a calculated vapour pressure counts as volatile above 1e-4 Pa, a sharp switch that can itself start or stop the growth. Only this cycle's own layers lend their curves, so another cycle on this face may crowd the same fragment differently. A molecule that may lie on top of the layer takes almost no room, so one that evaporates slowly can pile up past a layer. A metal complex's saddle is raised as its reactants are, and any other by the mean of its two sides. There are no hydrogen bonds between unlike species, so NH3 and H2O are hindered too much. In 5678 of our rev-vdW-DF2 calculations of a fragment or a saddle in a layer of another, made after this rule was chosen, the mean rise was 0.52 eV, and 0.80 eV by this rule, whose mean error was 0.50 eV (77% of the rises' mean size). 40% of those layers were of O, CO, Cl or F, and 75% on pure metals. A full layer can jam, since a step's products need their whole size in it, which can give a false lack of growth. Growth can be very sensitive to those sizes: making one residue 7% smaller cut one cycle's a hundredfold, and giving fragments that differ only in H their own sizes, in place of one, moved some onsets by over 200 K, in several functionals alike. The model also assumes that H crowds only H, that bare metal atoms crowd only each other, that a co-reactant's own O, N, halogen, Si, B, Al or Zn species crowd only each other (but for O beside a halide or oxide precursor), and that all the rest crowd each other. In DFT's layers those groups do crowd each other. The assumption stands in for a real layer's defects and for reactions on top of it, so the groups' amounts can add up to more than a real face holds. One further run has a single group. Where a layer was calculated in two cells, and its lone fragment binds more strongly in the wider one than in the narrower, that gain is left out, as is any smaller repulsion."}, "checks_against_measurements": ["This model missed our pass mark against published processes (70% of each outcome right, and temperatures within 50 K, better than guessing their median and 75% in order). So did an earlier version, whose cases guided its changes. It ran at its own doses, on flat faces, and is fitted to no case, but wasn't built blind to any. Growth counted, self-limited or not, at any temperature that the paper tried, unless one foreign solid stayed favoured. The figures are rev-vdW-DF2's. Its new cases are too few for a pass. Of 6 processes that grew the metal, it grew it in 3, but all of those are just old cases with one more dose. In 6 that grew an oxide or a nitride, it grew no metal, but nothing else either. For 7 precursors, its temperatures of decomposition were a mean 219 K from the published ones (42% of the absolute temperature; +162 K with its sign), or 120 K (23%; +40 K) if their carbon can become graphite, against 85 K for guessing their median. Many of the published ones are only upper bounds, and one is disputed. On the old cases, which are no test of the changes, it grew the metal in 19 of the 24 that did (RPBE in 4, and rev-vdW-DF2 in 2 if every adsorbate crowds every other), and wrongly in 3 of the 11 that didn't. It was off by 78 K (16%; +58 K) in 18 lowest reported temperatures of growth, against 47 K for guessing, and by 267 K (50%; +255 K) in 8 of decomposition, or 126 K (24%; +37 K) with graphite, against 86 K. Temperatures outside 50 to 650 °C count as those ends, and without graphite 9 of the 15 precursors didn't decompose below 650 °C. Most of the processes that grew the metal burn the ligands of Ru, Rh or Ir, and none confirms the model's growth from a chloride, or of a silicide or an aluminide.", "Against the tabulated enthalpies of 26 whole reactions of 12 precursors (halides, carbonyls and RuO₄), for each molecule of precursor, the mean absolute error was 1.57 eV (47% of the mean size) in rev-vdW-DF2, 1.59 (47%) in r²SCAN+rVV10, 1.94 (57%) in optB88-vdW and 1.76 (52%) in RPBE. Every one was too far uphill in every method, so the methods' spread doesn't show this error. VASP repeated three of them in all but RPBE, and was a further 0.05 to 0.36 eV uphill (2% to 13% of the error). In rev-vdW-DF2, 93 differences between them of over 0.3 eV (5.1 on average) were 15% off, and 95% had the right sign. So rev-vdW-DF2 missed our pass mark (0.5 eV and 15%). For 3 that burn two precursors' ligands, the mean absolute error was 5.53 eV (8.9% of the mean size) in rev-vdW-DF2, 4.46 (7.1%) in r²SCAN+rVV10, 5.67 (9.1%) in optB88-vdW and 4.88 (7.8%) in RPBE. So rev-vdW-DF2 missed our pass mark (the same).", "Against 15 barriers of small molecules on Ru, Rh, Ir and NiAl, derived from measurements (three are those of functionals that match molecular beams, one of them RPBE), the mean absolute error was 0.41 eV (46% of the mean size) in rev-vdW-DF2, 0.50 (55%) in r²SCAN+rVV10, 0.35 (39%) in optB88-vdW and 0.16 (18%) in RPBE. On average rev-vdW-DF2 put the 7 from the gas 0.56 eV (77%) too low, the 5 splittings on the surface 0.29 eV (31%) too low and the 3 recombinations 0.28 eV (22%) too high. In rev-vdW-DF2, 29 differences between them of over 0.2 eV (0.87 on average) were 58% off, and 86% had the right sign. So rev-vdW-DF2 missed our pass mark (0.2 eV and 25%, with differences under 50% off and 85% right in sign). RPBE met it. Trends between faces are barely tested. No measured case had a halogen, a precursor or a large ligand, or was on Mo or a silicide.", "Against 9 binding energies of H, O and small molecules on Ru, Rh and Ir, derived from measurements, the mean absolute error was 0.33 eV (29% of the mean size) in rev-vdW-DF2, 0.49 (43%) in r²SCAN+rVV10, 0.33 (29%) in optB88-vdW and 0.29 (25%) in RPBE. In rev-vdW-DF2, all of them were too strong. RPBE's error is mostly that of NH₃ and two alkanes, which it binds too weakly or not at all. In rev-vdW-DF2, 7 differences between them of over 0.2 eV (0.61 on average) were 25% off, and 100% had the right sign. So rev-vdW-DF2 missed our pass mark (0.2 eV and 25%, with differences under 50% off and 85% right in sign). Trends between faces are barely tested. No measured case had a halogen, a precursor or a large ligand, or was on Mo or a compound."], "this_network": {"fragments": 66, "steps": {"with a saddle": 93, "with an estimated top": 3}, "layers": 13}, "how_steps_are_given": "Each functional's list is the reaction energy and the barrier (electronic, in eV), and log10 of the rate constant per second at 200, 300 and 400 °C. All are for the bare face, and count from reactants that lie apart, so crowding changes them. A rate is the constant times each reactant's coverage, and a landing's is for one site at its dose's pressure. The bonds and the prefactor are rev-vdW-DF2's, and the prefactor goes with the electronic barrier at 300 °C. The lists of fastest steps rank only scissions, chosen transfers and desorption, and not additions or most other reverse steps, which may be faster.", "cycle": {"simulation": "rev-vdW-DF2's at 650 °C", "outcome": "self-limited growth, with solid C favoured", "its last cycle's balance for each Rh atom, to two figures, without traces but with side reactions, which an endless supply of gas can make huge": "Rh(C2H4)2Cp(g) + 85 CH3OH(g) → Rh(s) + 2 C2H4(g) + 28 HCHO(g) + 2.5 C2H2(g) + 57 CO(g) + 140 H2(g)", "route": "One closed route along that cycle's net flows, for one unit of Rh. Others run beside it, so its net reaction needn't be the balance.", "net": {"reaction": "Rh(C2H4)2Cp(g) + 1/4 CH3OH(g) → Rh(s) + 2 C2H4(g) + 5/2 C2H2(g) + 1/4 CO(g) + 1/2 H2(g)", "electronic energy, and free energy at 200, 300 and 400 °C with each gas at 1 bar, in eV": {"rev-vdW-DF2": [5.97, 2.51, 1.88, 1.25], "r²SCAN+rVV10": [6.44, 2.98, 2.35, 1.72], "optB88-vdW": [5.72, 2.26, 1.63, 1.0], "RPBE": [5.19, 1.74, 1.11, 0.47]}, "agreement": "The functionals agree on the sign at 300 °C, where they differ by up to 1.24 eV, or 71% of its mean size.", "by_other_methods": {"about": "Enthalpy at 298 K, partly from measurement. The gases and the solid's free atoms are in each method, in Gaussians, with rev-vdW-DF2's vibrations. The atoms condense by their elements' measured enthalpies of sublimation (CRC Handbook, 2000), and a compound forms from its elements in rev-vdW-DF2. It has no spin–orbit coupling, whose lowering of a heavy atom would put deposition further downhill. No rate or simulation uses it. Against the tabulated enthalpies of 12 reductions of gaseous halides and oxides by H₂, the mean absolute error was 0.46 eV (20% of the mean size) in ωB97M-V, 0.55 (23%) in ωB97M(2) and 0.35 (15%) in CCSD(T). So ωB97M-V missed our pass mark (0.5 eV and 15%). On the 26 reactions by which the slabs' methods were checked, the mean absolute error was 0.72 eV (21% of the mean size) in ωB97M-V, 0.85 (25%) in ωB97M(2) and 0.32 (9.4%) in CCSD(T). On the 3 that burn ligands, the mean absolute error was 1.68 eV (2.7% of the mean size) in ωB97M-V, 1.68 (2.7%) in ωB97M(2) and 0.32 (2.1%) in CCSD(T) (on the 1 that gave a value). No scored case had Rh or Ir.", "enthalpy_at_25_°C_eV": {"CCSD(T)": 4.99, "ωB97M-V": 4.74, "ωB97M(2)": 5.38}}}, "doses": [{"dose": "Rh(C2H4)2Cp", "sum": "Rh(C2H4)2Cp(g) + C* → Rh(s) + CCHCHC* + 2 C2H4(g) + C2H2(g) + 1/2 H2(g)", "steps": [{"step": "Rh(C2H4)2Cp(g) → Rh(C2H4)2(Cp)*", "rev-vdW-DF2": [-1.41, 0.0, 3.7, 3.7, 3.7], "r²SCAN+rVV10": [-1.77, 0.0, 3.7, 3.7, 3.7], "optB88-vdW": [-1.38, 0.0, 3.7, 3.7, 3.7], "RPBE": [0.27, 0.27, -3.8, -3.2, -2.7]}, {"step": "Rh(C2H4)2(Cp)* → Rh(C2H4)2* + (Cp)*", "note": "Its top isn't a converged saddle, but is held where a learned potential's was.", "rev-vdW-DF2": [-1.89, 0.54, 8.0, 8.9, 9.6], "r²SCAN+rVV10": [-2.1, 0.61, 7.2, 8.3, 9.0], "optB88-vdW": [-1.87, 0.51, 8.3, 9.2, 9.8], "RPBE": [-1.26, 0.46, 8.8, 9.6, 10.2], "log10_prefactor": 13.7}, {"step": "Rh(C2H4)2* → Rh(C2H4)* + C2H4*", "rev-vdW-DF2": [-0.11, 0.09, 11.3, 11.4, 11.5], "r²SCAN+rVV10": [-0.08, 0.11, 11.2, 11.4, 11.5], "optB88-vdW": [-0.11, 0.11, 11.2, 11.3, 11.4], "RPBE": [-0.23, 0.16, 10.7, 10.9, 11.1], "bonds_at_the_saddle": "Rh–C 2.60 Å", "log10_prefactor": 12.3}, {"step": "(Cp)* → cyclo[CCHCHCHCH]* + H*", "rev-vdW-DF2": [0.69, 1.13, 2.8, 4.7, 6.0], "r²SCAN+rVV10": [0.66, 1.16, 2.6, 4.5, 5.9], "optB88-vdW": [0.74, 1.19, 2.3, 4.2, 5.6], "RPBE": [0.74, 1.19, 2.3, 4.2, 5.6], "bonds_at_the_saddle": "C–H 1.71 Å", "log10_prefactor": 14.7}, {"step": "cyclo[CCHCHCHCH]* → CHCHCHCHC*", "rev-vdW-DF2": [-0.57, 0.85, 4.3, 5.8, 6.9], "r²SCAN+rVV10": [-0.67, 0.87, 4.1, 5.6, 6.7], "optB88-vdW": [-0.51, 0.9, 3.8, 5.4, 6.5], "RPBE": [-0.5, 0.89, 3.9, 5.4, 6.6], "bonds_at_the_saddle": "C–C 1.98 Å", "log10_prefactor": 13.3}, {"step": "CHCHCHCHC* → CCHCHCHC* + H*", "rev-vdW-DF2": [-0.23, 0.39, 10.6, 11.1, 11.6], "r²SCAN+rVV10": [-0.3, 0.35, 11.0, 11.5, 11.9], "optB88-vdW": [-0.21, 0.42, 10.2, 10.8, 11.3], "RPBE": [-0.27, 0.37, 10.8, 11.3, 11.7], "bonds_at_the_saddle": "C–H 1.50 Å", "log10_prefactor": 14.5}, {"step": "CCHCHCHC* → CHCHCHC* + C*", "rev-vdW-DF2": [0.58, 1.68, -4.7, -1.6, 0.5], "r²SCAN+rVV10": [0.44, 1.68, -4.7, -1.7, 0.5], "optB88-vdW": [0.71, 1.69, -4.8, -1.8, 0.4], "RPBE": [0.76, 1.72, -5.2, -2.0, 0.2], "bonds_at_the_saddle": "C–C 2.31 Å", "log10_prefactor": 13.1}, {"step": "CHCHCHC* → CCHCHC* + H*", "rev-vdW-DF2": [-0.25, 0.33, 10.8, 11.2, 11.5], "r²SCAN+rVV10": [-0.31, 0.3, 11.0, 11.4, 11.7], "optB88-vdW": [-0.21, 0.38, 10.2, 10.7, 11.1], "RPBE": [-0.23, 0.36, 10.4, 10.9, 11.3], "bonds_at_the_saddle": "C–H 1.57 Å", "log10_prefactor": 14.1}, {"step": "Rh(C2H4)* → Rh* + C2H4*", "rev-vdW-DF2": [0.35, 0.52, 6.8, 7.7, 8.4], "r²SCAN+rVV10": [0.32, 0.46, 7.4, 8.2, 8.8], "optB88-vdW": [0.35, 0.52, 6.7, 7.7, 8.3], "RPBE": [0.61, 0.83, 3.4, 4.9, 6.0], "bonds_at_the_saddle": "Rh–C 2.78 Å", "log10_prefactor": 12.3}, {"step": "C2H4* → C2H4(g)", "times": "2", "rev-vdW-DF2": [1.26, 1.26, 3.3, 5.4, 6.9], "r²SCAN+rVV10": [1.49, 1.49, 0.7, 3.3, 5.1], "optB88-vdW": [1.23, 1.23, 3.6, 5.7, 7.2], "RPBE": [0.51, 0.51, 11.2, 12.0, 12.5], "log10_prefactor": 16.5}, {"step": "2 C* → C2*", "rev-vdW-DF2": [0.73, 1.74, -5.2, -2.0, 0.2], "r²SCAN+rVV10": [0.9, 1.87, -6.6, -3.1, -0.7], "optB88-vdW": [0.69, 1.71, -4.9, -1.7, 0.5], "RPBE": [0.64, 1.68, -4.6, -1.5, 0.7], "bonds_at_the_saddle": "C–C 2.29 Å", "log10_prefactor": 13.3}, {"step": "C2* + H* → CHC*", "rev-vdW-DF2": [-0.56, 0.76, 5.5, 6.9, 7.9], "r²SCAN+rVV10": [-0.49, 0.82, 4.8, 6.4, 7.4], "optB88-vdW": [-0.6, 0.76, 5.5, 6.9, 7.9], "RPBE": [-0.59, 0.76, 5.5, 6.9, 7.9], "bonds_at_the_saddle": "C–H 1.63 Å", "log10_prefactor": 13.6}, {"step": "CHC* + H* → C2H2*", "rev-vdW-DF2": [-0.27, 0.7, 6.0, 7.3, 8.3], "r²SCAN+rVV10": [-0.17, 0.75, 5.4, 6.8, 7.8], "optB88-vdW": [-0.4, 0.7, 6.0, 7.3, 8.3], "RPBE": [-0.39, 0.7, 6.0, 7.3, 8.2], "bonds_at_the_saddle": "C–H 1.61 Å", "log10_prefactor": 13.5}, {"step": "C2H2* → C2H2(g)", "rev-vdW-DF2": [2.86, 2.86, -13.0, -7.8, -4.2], "r²SCAN+rVV10": [3.15, 3.15, -16.1, -10.4, -6.4], "optB88-vdW": [2.71, 2.71, -11.5, -6.6, -3.1], "RPBE": [2.1, 2.1, -5.0, -1.2, 1.5], "log10_prefactor": 17.3}, {"step": "2 H* → H2*, with no saddle by assumption", "times": "1/2", "note": "Many starts of H2* fell apart as they relaxed on the learned potential PET-MAD, so the simulation lets it split and rejoin with no saddle, beside any path that has one. DFT didn't test that.", "reaction_energy_eV": {"rev-vdW-DF2": 0.57, "r²SCAN+rVV10": 0.62, "optB88-vdW": 0.53, "RPBE": 0.53}}, {"step": "H2* → H2(g)", "times": "1/2", "rev-vdW-DF2": [0.47, 0.47, 9.4, 10.2, 10.7], "r²SCAN+rVV10": [0.65, 0.65, 7.4, 8.6, 9.3], "optB88-vdW": [0.39, 0.39, 10.3, 10.9, 11.3], "RPBE": [0.22, 0.22, 12.0, 12.3, 12.6], "log10_prefactor": 14.3}, {"step": "Rh* → Rh(s)", "reaction_energy_eV": {"rev-vdW-DF2": -1.55, "r²SCAN+rVV10": -1.62, "optB88-vdW": -1.47, "RPBE": -1.36}}]}, {"dose": "CH3OH", "sum": "CCHCHC* + 1/4 CH3OH(g) → 3/2 C2H2(g) + 1/4 CO(g) + C*", "steps": [{"step": "CCHCHC* → CHCHC* + C*", "rev-vdW-DF2": [0.54, 1.53, -2.7, 0.0, 2.0], "r²SCAN+rVV10": [0.39, 1.54, -2.8, 0.0, 1.9], "optB88-vdW": [0.56, 1.56, -3.1, -0.3, 1.7], "RPBE": [0.59, 1.58, -3.3, -0.4, 1.6], "bonds_at_the_saddle": "C–C 2.08 Å", "log10_prefactor": 13.5}, {"step": "CH3OH(g) → CH3OH*", "times": "1/4", "rev-vdW-DF2": [-0.66, 0.0, 5.2, 5.1, 5.1], "r²SCAN+rVV10": [-0.82, 0.0, 5.2, 5.1, 5.1], "optB88-vdW": [-0.7, 0.0, 5.2, 5.1, 5.1], "RPBE": [-0.03, 0.0, 1.8, 2.0, 2.2]}, {"step": "CHCHC* → CHC* + CH*", "rev-vdW-DF2": [-0.07, 1.14, 2.0, 4.1, 5.5], "r²SCAN+rVV10": [-0.16, 1.19, 1.5, 3.6, 5.1], "optB88-vdW": [0.0, 1.17, 1.7, 3.8, 5.2], "RPBE": [-0.01, 1.18, 1.6, 3.7, 5.2], "bonds_at_the_saddle": "C–C 2.00 Å", "log10_prefactor": 14.1}, {"step": "CH3OH* → CH2OH* + H*", "times": "1/4", "rev-vdW-DF2": [-0.13, 0.68, 6.4, 7.4, 8.1], "r²SCAN+rVV10": [-0.22, 0.65, 6.8, 7.7, 8.4], "optB88-vdW": [-0.04, 0.79, 5.2, 6.4, 7.3], "RPBE": [0.12, 0.89, 4.1, 5.5, 6.5], "bonds_at_the_saddle": "C–H 1.47 Å", "log10_prefactor": 13.4}, {"step": "CH2OH* → CHOH* + H*", "times": "1/4", "rev-vdW-DF2": [-0.22, 0.37, 10.1, 10.6, 10.9], "r²SCAN+rVV10": [-0.23, 0.31, 10.7, 11.1, 11.4], "optB88-vdW": [-0.12, 0.48, 9.0, 9.6, 10.1], "RPBE": [-0.21, 0.48, 8.9, 9.6, 10.1], "bonds_at_the_saddle": "C–H 1.53 Å", "log10_prefactor": 13.8}, {"step": "CHOH* → COH* + H*", "times": "1/4", "rev-vdW-DF2": [-0.88, 0.03, 13.0, 13.0, 13.0], "r²SCAN+rVV10": [-1.01, 0.0, 13.0, 13.1, 13.1], "optB88-vdW": [-0.78, 0.11, 12.2, 12.3, 12.3], "RPBE": [-0.8, 0.07, 12.6, 12.6, 12.7], "bonds_at_the_saddle": "C–H 1.32 Å", "log10_prefactor": 13.3}, {"step": "COH* → CO* + H*", "times": "1/4", "rev-vdW-DF2": [-0.71, 0.99, 3.8, 5.3, 6.4], "r²SCAN+rVV10": [-0.77, 1.05, 3.1, 4.8, 6.0], "optB88-vdW": [-0.72, 1.02, 3.5, 5.1, 6.2], "RPBE": [-0.72, 1.05, 3.1, 4.8, 6.0], "bonds_at_the_saddle": "O–H 1.34 Å", "log10_prefactor": 14.0}, {"step": "CHC* + H* → C2H2*", "values": "as above"}, {"step": "CO* → CO(g)", "times": "1/4", "rev-vdW-DF2": [2.1, 2.1, -5.7, -1.9, 0.7], "r²SCAN+rVV10": [2.3, 2.3, -7.8, -3.7, -0.8], "optB88-vdW": [2.0, 2.0, -4.6, -1.0, 1.5], "RPBE": [1.58, 1.58, -0.2, 2.7, 4.6], "log10_prefactor": 16.6}, {"step": "2 CH* → C2H2*", "times": "1/2", "rev-vdW-DF2": [0.46, 1.14, 0.6, 2.8, 4.3], "r²SCAN+rVV10": [0.57, 1.21, -0.1, 2.1, 3.7], "optB88-vdW": [0.4, 1.13, 0.7, 2.9, 4.4], "RPBE": [0.4, 1.13, 0.8, 2.9, 4.4], "bonds_at_the_saddle": "C–C 2.31 Å", "log10_prefactor": 12.8}, {"step": "C2H2* → C2H2(g)", "times": "3/2", "values": "as above"}]}]}, "competing_reactions": {"fastest_steps_of_each_reactant_and_ligand": {"Rh(C2H4)2(Cp)*": [{"step": "Rh(C2H4)2(Cp)* → Rh(C2H4)2* + (Cp)*", "values": "as above"}, {"step": "Rh(C2H4)2(Cp)* → Rh(cyclo[CCHCHCHCH])(C2H4)2* + H*", "rev-vdW-DF2": [-1.73, 0.59, 7.9, 8.8, 9.4], "r²SCAN+rVV10": [-1.95, 0.61, 7.6, 8.6, 9.3], "optB88-vdW": [-1.64, 0.6, 7.7, 8.7, 9.3], "RPBE": [-0.91, 0.58, 8.0, 8.9, 9.5], "bonds_at_the_saddle": "C–H 1.56 Å", "log10_prefactor": 13.9}, {"step": "Rh(C2H4)2(Cp)* + H* → Rh(C2H4)2* + CpH*", "note": "Its top isn't a converged saddle, but is held where a learned potential's was.", "rev-vdW-DF2": [-1.26, 0.9, 3.9, 5.5, 6.7], "r²SCAN+rVV10": [-1.38, 1.0, 2.8, 4.6, 5.9], "optB88-vdW": [-1.32, 0.87, 4.2, 5.8, 6.9], "RPBE": [-0.73, 0.64, 6.6, 7.8, 8.6], "log10_prefactor": 13.5}, {"step": "Rh(C2H4)2(Cp)* → Rh(C2H4)2Cp(g)", "rev-vdW-DF2": [1.41, 1.41, 2.7, 5.2, 6.9], "r²SCAN+rVV10": [1.77, 1.77, -1.2, 2.0, 4.2], "optB88-vdW": [1.38, 1.38, 3.0, 5.5, 7.2], "RPBE": [-0.27, 0.0, 13.0, 13.1, 13.1], "log10_prefactor": 17.6}], "CH3OH*": [{"step": "CH3OH* → CH3OH(g)", "rev-vdW-DF2": [0.66, 0.66, 9.6, 10.7, 11.4], "r²SCAN+rVV10": [0.82, 0.82, 7.9, 9.2, 10.1], "optB88-vdW": [0.7, 0.7, 9.2, 10.3, 11.1], "RPBE": [0.03, 0.03, 13.0, 13.1, 13.1], "log10_prefactor": 16.5}, {"step": "CH3OH* → CH2OH* + H*", "values": "as above"}, {"step": "CH3OH* → CH3O* + H*", "rev-vdW-DF2": [-0.2, 0.81, 6.1, 7.2, 8.0], "r²SCAN+rVV10": [-0.3, 0.86, 5.6, 6.8, 7.7], "optB88-vdW": [-0.15, 0.85, 5.7, 6.9, 7.8], "RPBE": [0.04, 0.93, 4.8, 6.1, 7.1], "bonds_at_the_saddle": "O–H 1.56 Å", "log10_prefactor": 14.3}], "C2H4*": [{"step": "C2H4* → CH2CH* + H*", "rev-vdW-DF2": [-0.07, 0.45, 9.0, 9.5, 9.9], "r²SCAN+rVV10": [-0.17, 0.44, 9.0, 9.6, 10.0], "optB88-vdW": [0.08, 0.56, 7.8, 8.6, 9.1], "RPBE": [0.13, 0.62, 7.2, 8.1, 8.7], "bonds_at_the_saddle": "C–H 1.61 Å", "log10_prefactor": 13.5}, {"step": "C2H4* → C2H4(g)", "values": "as above"}, {"step": "C2H4* → 2 CH2*", "rev-vdW-DF2": [0.23, 1.23, 0.4, 2.6, 4.1], "r²SCAN+rVV10": [0.11, 1.25, 0.2, 2.4, 3.9], "optB88-vdW": [0.42, 1.32, -0.6, 1.7, 3.4], "RPBE": [0.47, 1.39, -1.3, 1.1, 2.8], "bonds_at_the_saddle": "C–C 1.97 Å", "log10_prefactor": 13.4}], "(Cp)*": [{"step": "(Cp)* → cyclo[CCHCHCHCH]* + H*", "values": "as above"}, {"step": "(Cp)* → CHCHCHCHCH*", "rev-vdW-DF2": [0.36, 1.14, 1.6, 3.6, 5.0], "r²SCAN+rVV10": [0.31, 1.17, 1.3, 3.3, 4.8], "optB88-vdW": [0.44, 1.2, 0.9, 3.0, 4.5], "RPBE": [0.47, 1.23, 0.6, 2.8, 4.3], "bonds_at_the_saddle": "C–C 1.99 Å", "log10_prefactor": 13.6}]}, "the_precursor_alone": {"about": "One dose and purge of the precursor on the clean face at 400 °C, in rev-vdW-DF2's simulation.", "gases_given_off_less_taken_up_per_nm2": {"H2(g)": 6.1, "C2H4(g)": 2.4, "Rh(C2H4)2Cp(g)": -2.3}, "left_on_each_nm2": {"CCHCHC*": 3.1, "CCHCHCHC*": 0.63, "C*": 0.25}, "one_of_its_routes": "Rh(C2H4)2Cp(g) → Rh(s) + CCHCHCHC* + 2 C2H4(g) + H2(g)", "steps": [{"step": "Rh(C2H4)2Cp(g) → Rh(C2H4)2(Cp)*", "values": "as above"}, {"step": "Rh(C2H4)2(Cp)* → Rh(cyclo[CCHCHCHCH])(C2H4)2* + H*", "values": "as above"}, {"step": "Rh(cyclo[CCHCHCHCH])(C2H4)2* → Rh(C2H4)2* + cyclo[CCHCHCHCH]*", "rev-vdW-DF2": [0.53, 0.53, 7.2, 8.2, 8.9], "r²SCAN+rVV10": [0.51, 0.61, 6.2, 7.4, 8.2], "optB88-vdW": [0.51, 0.51, 7.9, 8.8, 9.4], "RPBE": [0.4, 0.4, 8.7, 9.5, 10.0], "bonds_at_the_saddle": "Rh–C 2.85 Å", "log10_prefactor": 12.9}, {"step": "Rh(C2H4)2* → Rh(C2H4)* + C2H4*", "values": "as above"}, {"step": "cyclo[CCHCHCHCH]* → CHCHCHCHC*", "values": "as above"}, {"step": "CHCHCHCHC* → CCHCHCHC* + H*", "values": "as above"}, {"step": "Rh(C2H4)* → Rh* + C2H4*", "values": "as above"}, {"step": "C2H4* → C2H4(g)", "times": "2", "values": "as above"}, {"step": "2 H* → H2*, with no saddle by assumption", "values": "as above"}, {"step": "H2* → H2(g)", "values": "as above"}, {"step": "Rh* → Rh(s)", "values": "as above"}]}, "by_thermodynamics": {"about": "Each reactant's most favourable overall reaction by itself or with the film, whatever its rate, among the calculated solids and this network's gases, by rev-vdW-DF2's free energy at 300 °C.", "Rh(C2H4)2Cp": {"reaction": "Rh(C2H4)2Cp(g) → Rh(s) + 23/4 C(s) + 13/4 CH4(g)", "electronic energy, and free energy at 200, 300 and 400 °C with each gas at 1 bar, in eV": {"rev-vdW-DF2": [-4.73, -6.01, -6.25, -6.48], "r²SCAN+rVV10": [-4.85, -6.12, -6.36, -6.59], "optB88-vdW": [-4.82, -6.1, -6.34, -6.57], "RPBE": [-3.99, -5.27, -5.51, -5.74]}, "agreement": "The functionals agree on the sign at 300 °C, where they differ by up to 0.85 eV, or 14% of its mean size."}, "CH3OH": {"reaction": "CH3OH(g) → 1/4 CO2(g) + 3/4 CH4(g) + 1/2 H2O(g)", "electronic energy, and free energy at 200, 300 and 400 °C with each gas at 1 bar, in eV": {"rev-vdW-DF2": [-0.68, -0.99, -1.04, -1.09], "r²SCAN+rVV10": [-0.7, -1.01, -1.06, -1.11], "optB88-vdW": [-0.68, -0.99, -1.04, -1.1], "RPBE": [-0.78, -1.09, -1.15, -1.2]}, "agreement": "The functionals agree on the sign at 300 °C, where they differ by up to 0.11 eV, or 10% of its mean size."}}, "decomposition_in_the_gas": {"method": "Single points in Gaussian bases in our DFT code, on PBE0-D3(BJ) structures, for the single steps that a search with the learned potential OrbMol-v2 found likeliest. Saddles have transition-state theory's rates, and bonds that break without one a ceiling, from rejoining at every collision. The rates are for 10 Pa of the vapour in 100 Pa of N2, and are forward ones alone, so less is lost where the products rejoin. Surfaces, chains and routes of several steps aren't counted, and can be far faster. Against 5 measured rates of silanes' and aluminium alkyls' eliminations at high pressure, the rates were off by a mean factor of 18.1 in ωB97M-V, 19.8 in PBE0-D3(BJ) and 86.0 in r²SCAN-D4. As free-energy barriers, in ωB97M-V, 8 differences between them of over 0.2 eV (0.68 on average) were 29% off, and 100% had the right sign. So ωB97M-V missed our pass mark (tenfold, with differences under 50% off and 85% right in sign). No transition metal's rate was checked, nor the slowing at low pressure. These rates aren't in the simulation.", "Rh(C2H4)2Cp": {"fastest_at_400_°C": "Rh(C2H4)2Cp → Rh(C2H4)Cp + C2H4", "log10 of a ceiling on the calculated channels' forward rate per second at 200, 300 and 400 °C": {"ωB97M-V": [0.8, 3.8, 5.6], "PBE0-D3(BJ)": [-0.7, 2.6, 4.8], "r²SCAN-D4": [-1.7, 1.7, 4.1], "ωB97M(2)": [-1.8, 1.7, 4.1], "CCSD(T)": [-0.9, 2.4, 4.7]}}, "CH3OH": {"fastest_at_400_°C": "CH3OH → CH3 + OH", "log10 of a ceiling on the calculated channels' forward rate per second at 200, 300 and 400 °C": {"ωB97M-V": [-27.2, -20.1, -15.0], "PBE0-D3(BJ)": [-26.3, -19.3, -14.4], "r²SCAN-D4": [-24.5, -17.9, -13.2], "ωB97M(2)": [-27.5, -20.3, -15.2], "CCSD(T)": [-26.8, -19.7, -14.8]}}}}, "simulated_growth": {"about": "Simulated every 25 °C. Growth is the metal's atoms a nm² in the last cycle, and counts from 0.15. It's unlimited, as in chemical vapour deposition, if it's over 30 or if a dose of the precursor by itself still deposits over a quarter as much after 200 to 1,900 s of it, on the shared steps, which lack any traps or routes that this cycle's add. That deposit may then still be changing, by tenfold or more. What one reactant deposits otherwise is named at about that share, and etching is a net loss of the metal. Such rates assume an endless supply of gas. Self-limited growth needn't be saturated, since the cycle may clear the residues that stop a reactant by itself. A window is where growth is self-limited, the metal's share of the deposit is within 9 at.% of the film's, the precursor doesn't go on depositing with its residues, and no foreign solid is named. One is named only if it's favoured at the end of every dose (in unlimited growth, of the precursor's), among the elements and the incomplete set of compounds, nearly all binary, that were calculated. The face also has to hold over one atom a nm² of each of its foreign elements, even if only in whole ligands, so a solid may be favoured within a window too. Of several, the one that gains most for each of its atoms is named, though another may be more stable. All four functionals put every checked deposition from a halide, a carbonyl or RuO4 too far uphill, by about half of its enthalpy's mean size, so a lack of growth, or etching, may be false even where they agree.", "doubt": "The precursor's carbon has no sink in the model's main runs, so any that stays shuts the face, and limits the growth by assumption. A lack of deposition by the precursor alone, or a window's upper end, is therefore no sign that it's stable. In the other limit, if its carbon can also become graphite with no barrier, which may be too easy, the precursor alone first goes on depositing at 350 °C in rev-vdW-DF2. Only bare C atoms and chains become graphite, so any other fragments can jam the face, and delay that by over 100 K.", "rev-vdW-DF2": {"outcomes": {"50 to 625 °C": "no growth of Rh, with solid C favoured", "650 °C": "self-limited growth, with solid C favoured"}, "°C": [100, 150, 200, 250, 300, 350, 400], "Rh in a cycle": [0, 0, 0, 0, 0, 0, 0], "Rh from the precursor alone, with no sink for its carbon": [0.012, 0, 0, 0, 0, 0.0053, 0], "Rh from the precursor alone, if its residues can form solids, and its carbon graphite, with no barrier": [0.028, 0, 0, 0, 0, 0.2, 3.4], "C left in broken ligands by its first dose": [7.7, 14, 15, 16, 16, 16, 16], "at_400_°C_where_the_cycles_give_no_growth": {"left_on_each_nm2": {"CCHCHC*": 4.4}, "most_limiting_step": "C2H2* → C2H2(g), in the dose and purge of CH3OH. Its barrier on the bare face is 2.86 eV. Made ten times faster both ways, it raises the growth a few cycles later from 3.2e-05 to 7.1e-05, the most of 22 tried that pile up no residue. Over the last 20 of 200 more cycles the mean growth is 0.00021 with that haste, and 3.2e-05 without."}}, "r²SCAN+rVV10": {"outcomes": {"50 to 650 °C": "no growth of Rh, with solid C favoured"}, "°C": [100, 150, 200, 250, 300, 350, 400], "Rh in a cycle": [0, 0, 0, 0, 0, 0, 0], "Rh from the precursor alone, with no sink for its carbon": [0, 0.01, 0, 0, 0, 0, 0], "Rh from the precursor alone, if its residues can form solids, and its carbon graphite, with no barrier": [0, 0.0099, 0.0068, 0, 0, 0.01, 3.1], "still_changing_in_the_last_cycle": "200 °C", "C left in broken ligands by its first dose": [8.4, 13, 15, 16, 16, 16, 16], "at_400_°C_where_the_cycles_give_no_growth": {"left_on_each_nm2": {"CCHCHC*": 4.5}}}, "optB88-vdW": {"outcomes": {"50 to 575 °C": "no growth of Rh, with solid C favoured", "600 to 650 °C": "self-limited growth, with solid C favoured"}, "°C": [100, 150, 200, 250, 300, 350, 400], "Rh in a cycle": [0, 0, 0, 0, 0, 0, 0], "Rh from the precursor alone, with no sink for its carbon": [0, 0, 0, 0, 0, 0.0054, 0], "Rh from the precursor alone, if its residues can form solids, and its carbon graphite, with no barrier": [0.0055, 0, 0, 0, 0, 0.11, 3.2], "C left in broken ligands by its first dose": [5.1, 13, 15, 16, 16, 16, 16], "at_400_°C_where_the_cycles_give_no_growth": {"left_on_each_nm2": {"CCHCHC*": 4.4}, "most_limiting_step": "C2H2* → C2H2(g), in the dose and purge of CH3OH. Its barrier on the bare face is 2.71 eV. Made ten times faster both ways, it raises the growth a few cycles later from 0.00023 to 0.00093, the most of 23 tried that pile up no residue. Over the last 20 of 200 more cycles the mean growth is 0.0012 with that haste, and 0.00023 without."}}, "RPBE": {"outcomes": {"50 to 600 °C": "no growth of Rh", "625 to 650 °C": "no growth of Rh, with solid C favoured"}, "°C": [100, 150, 200, 250, 300, 350, 400], "Rh in a cycle": [0, 0, 0, 0, 0, 0, 0], "Rh from the precursor alone, with no sink for its carbon": [0, 0, 0, 0, 0, 0, 0], "Rh from the precursor alone, if its residues can form solids, and its carbon graphite, with no barrier": [0, 0, 0, 0, 0, 0, 0], "C left in broken ligands by its first dose": [0, 0, 0, 0, 0, 0, 0], "at_400_°C_where_the_cycles_give_no_growth": {"left_on_each_nm2": {}, "most_limiting_step": "Rh(C2H4)2(Cp)* → Rh(C2H4)2* + (Cp)*, in the dose and purge of Rh(C2H4)2Cp. Its barrier on the bare face is 0.46 eV. Made ten times faster both ways, it raises the growth a few cycles later from 8.4e-05 to 0.0007, the most of 29 tried that pile up no residue. Over the last 20 of 200 more cycles the mean growth is 0.00056 with that haste, and 8.2e-05 without."}}, "rev-vdW-DF2, if every adsorbate crowds every other": {"50 to 650 °C": "no growth of Rh, with solid C favoured"}}, "one_simulated_cycle": {"about": "Cycle 9 of rev-vdW-DF2's simulation at 650 °C, on each nm². Only the largest amounts are given.", "doses": [{"dose": "Rh(C2H4)2Cp", "gases_given_off_less_taken_up": {"C2H4(g)": 0.32, "Rh(C2H4)2Cp(g)": -0.16, "C2H2(g)": 0.12, "H2(g)": 0.11}, "left_after_its_purge": {"CCHCHC*": 3.1, "C2*": 1.5, "C*": 0.34}}, {"dose": "CH3OH", "gases_given_off_less_taken_up": {"H2(g)": 22, "CH3OH(g)": -14, "CO(g)": 9.1, "HCHO(g)": 4.4, "C2H2(g)": 0.28}, "left_after_its_purge": {"CCHCHC*": 3.0, "C2*": 1.5, "C*": 0.56}}]}, "simulated_window_up_to_400_°C": {"rev-vdW-DF2": "none", "r²SCAN+rVV10": "none", "optB88-vdW": "none", "RPBE": "none", "agreement": "No functional has one.", "rev-vdW-DF2, if every adsorbate crowds every other": "none"}}